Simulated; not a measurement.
{"formula": "Sr2Pd3Ag", "space_group": "P6_3/mmc", "property": "plasma frequency and Fermi velocity", "method": {"name": "r²SCAN", "program": "The DFT code and BoltzTraP2 26.3.1", "known_error": "In our tests on 28 metals, its plasma frequencies missed the measured ones by 13% in the median and were mostly too high, most of all in the magnets Fe and FeSn, at 1.7 and 2.6 times the measured."}, "notes": ["BoltzTraP2 interpolated the bands from 8337 irreducible k-points. The sums over the Fermi surface are at 300 K, without spin–orbit coupling. The plasma frequency is Drude's, unscreened. All electrons are taken to have one mean free path λ, which isn't calculated. Correlations that make electrons heavier are left out."], "values": {"plasma_frequency_eV": 3.0, "rms_fermi_velocity_1e5_m_per_s": 4.53, "resistivity_times_mean_free_path_1e-16_ohm_m2": 26.4}, "structure": {"cell": {"a": 5.66, "c": 9.112}, "sites": [["Sr", "4f", "1/3", "2/3", 0.0671], ["Pd", "6h", 0.8319, 0.6638, 0.25], ["Ag", "2a", 0, 0, 0]], "relaxed_in": "r²SCAN", "starting_structure": "a calculated one from the Alexandria database"}, "ground_state": {"method": "r²SCAN", "program": "dft", "energy_above_hull_meV_per_atom": 20, "magnetic_order": "none"}, "notes_on_the_results": {"notes": ["On their own k-mesh, these sums have 0.35 states per eV and atom at the Fermi level.", "The resistivity times λ is 28.1 × 10⁻¹⁶ Ω m² in the ab plane and 23.6 along c, with a harmonic mean of 26.4.", "The remaining notes are on the crystal's structure and ground state.", "Another structure of this formula, one built by analogy with a form of Sr₂Pd₃Au, in space group R-3m, lies 19 meV per atom below the crystal."]}, "run_times": {"this_property": ["r²SCAN single point with band energies (12 atoms, 245 k-points, bands at 30 k-points): 22 s on 4 vCPUs (Intel Xeon).", "r²SCAN single point with band energies, 25 runs (12 atoms, 245 k-points): from 9 s (bands at 95 k-points) to 1.8 min (bands at 834 k-points) on 16 vCPUs, summing to 13 min.", "BoltzTraP2, band interpolation and Boltzmann transport, 6 runs (12 atoms): from 4 s (6 bands, 30 irreducible k-points) to 1.7 min (7 bands, 3,000 irreducible k-points) on 4 vCPUs (AMD EPYC), summing to 2.3 min.", "BoltzTraP2, band interpolation and Boltzmann transport (12 atoms, 7 bands, 8,337 irreducible k-points): 7.5 min on 32 vCPUs (AMD EPYC).", "Together these used 7.6 vCPU-hours."]}}